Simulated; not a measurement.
{"formula": "ErAu2In", "space_group": "Fm-3m", "property": "relaxed structure and formation energy", "method": {"name": "r²SCAN", "program": "our DFT code", "known_error": "On compounds of trivalent lanthanides with 4f in the core in our tests, it missed measured volumes by 1.5% and five formation enthalpies by 0.1 eV per atom on average. Its competing phases and elements may have used one too. Put on one zero, their energies agreed within 0.13 meV per atom in nine of ten, but about one magnetic run in fifty ended in another state."}, "notes": ["A learned potential took the relaxation's first steps, and DFT finished it. No distortion of lower symmetry was looked for, except any that an order of spins or orbitals brings, so the crystal may be unstable against one.", "The values with spin–orbit coupling rest on a further run, with no atom moved. All the others leave it out. The coupling's change in the states at the Fermi level is from a coarse mesh of k-points, which in our tests left it up to 0.06 per eV per atom off.", "The hull is built from a list of measured and predicted phases of these elements, in the same method. Most of those were relaxed by a learned potential and then loosely by DFT, which in a few left the potential's cell as it was.", "The states at the Fermi level are averaged over about 0.1 eV.", "The formation energy is relative to hcp Er (taken without spin, though weak 5d moments would lower it by about 20 meV per atom), fcc Au and tetragonal In.", "Our list of phases has no other structure of this formula, so none was compared.", "Er is calculated as trivalent, with its 4f electrons held in the core, so their moment and levels are left out. Its PAW file is pslibrary's, regenerated with an added f projector that was set by agreement with VASP.", "Holding 4f in the core leaves false steps in formation energy from one lanthanide to the next. The energy above the hull mostly cancels these steps. A frozen 4f shell overstates the lanthanides' contraction. In our r²SCAN tests against measured cells, insulators' volumes were typically 2% too large with Pr or Nd and 1 to 2% too small with Dy to Tm, against 0.5% too large with Y, La or Lu.", "Its values with spin–orbit coupling are our DFT code's without it, plus the changes that VASP finds in r²SCAN, since our DFT code can't add it with our PAW files that hold 4f electrons in the core."], "structure": {"cell": {"a": 6.896}, "sites": [["Er", "4a", 0, 0, 0], ["Au", "8c", 0.25, 0.25, 0.25], ["In", "4b", 0.5, 0.5, 0.5]], "relaxed_in": "r²SCAN", "before_relaxation": {"source": "a measured one from the Crystallography Open Database", "space_group": "Fm-3m", "cell": {"a": 6.864}, "sites": [["Er", "4a", 0, 0, 0], ["Au", "8c", 0.25, 0.25, 0.25], ["In", "4b", 0.5, 0.5, 0.5]]}}, "values": {"formation_energy_eV_per_atom": -0.787, "energy_above_hull_meV_per_atom": 0, "band_gap_eV": 0.0, "states_at_fermi_level_per_eV_per_atom": 0.38, "unenhanced_sommerfeld_coefficient_mJ_per_K2_per_mol_of_atoms": 0.91, "density_g_per_cm3": 13.69, "volume_Å3_per_atom": 20.5, "magnetic_order_without_4f_moments": "none", "formation_energy_with_spin_orbit_eV_per_atom": -0.785, "band_gap_with_spin_orbit_eV": 0.0, "states_at_fermi_level_with_spin_orbit_per_eV_per_atom": 0.37, "dimensions_of_bonding": 3, "is_polar": false, "nearest_neighbours_Å": {"Au–In": 2.99, "Er–Au": 2.99}, "neighbours": {"Er": "8 Au at 2.99 Å and 6 In at 3.45 Å", "Au": "4 Er at 2.99 Å, 4 In at 2.99 Å and 6 Au at 3.45 Å", "In": "8 Au at 2.99 Å and 6 Er at 3.45 Å"}, "lowest_mixture_of_other_formulas": [{"formula": "ErAu2", "space_group": "I4/mmm", "share_of_atoms": 0.5, "formation_energy_eV_per_atom": -0.967, "structure_is_from": "the Materials Project"}, {"formula": "AuIn2", "space_group": "Fm-3m", "share_of_atoms": 0.25, "formation_energy_eV_per_atom": -0.312, "structure_is_from": "the Materials Project"}, {"formula": "ErAuIn", "space_group": "P-62m", "share_of_atoms": 0.25, "formation_energy_eV_per_atom": -0.866, "structure_is_from": "the Materials Project"}], "energy_above_that_mixture_meV_per_atom": -9}, "measured": ["Measured at an unlisted temperature: a = 6.864 Å (Besnus et al., Journal of the Less Common Metals, 1986; COD 1510394). The relaxed volume is 1.4% larger.", "Measured: volume 20.21 Å³/atom (diffraction)."], "notes_on_the_results": {"notes": ["The relaxed crystal is itself among the listed phases, one from the Materials Project, and the Materials Project or the COD lists a sample in its space group.", "No lower state came from starting with parallel spins."]}, "run_times": {"relaxation_and_ground_state": ["The learned potential PET-OMat, first guess at the structure, which DFT may not use (4 atoms): 12 s on 4 vCPUs (AMD EPYC).", "Our DFT code, r²SCAN single point, 4 runs (4 atoms): from 6 s (5×5×5 k-mesh, spin-polarised) to 8 s (7×7×7 k-mesh, spin-polarised, light settings) on 4 vCPUs (AMD EPYC), summing to 27 s.", "Our DFT code, r²SCAN relaxation, 2 runs (4 atoms, 4 steps): 10 s (8×8×8 k-mesh) and 15 s (14×14×14 k-mesh) on 4 vCPUs (AMD EPYC).", "Our DFT code, r²SCAN single point with band energies (4 atoms, 8×8×8 k-mesh, bands at 108 k-points): 12 s on 4 vCPUs (AMD EPYC)."]}}